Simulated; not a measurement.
{"formula": "KBi(NO3)Cl3", "space_group": "P2_1/c", "property": "effective masses", "method": {"name": "r²SCAN without spin–orbit coupling or phonons, as the bare bands' conductivity masses, averaged over each edge's carriers at 300 K", "program": "The DFT code and BoltzTraP2 26.3.1"}, "notes": ["A carrier's mass is the harmonic mean over directions.", "The distance to the next band is the least at one k-point, among the states within 0.1 eV of the edge.", "A density-of-states mass gives the effective density of states at 300 K, and can lie under the conductivity mass where a band isn't parabolic.", "Spin–orbit coupling on its heavy atoms can change the masses markedly.", "Values are capped at 50 mₑ. A heavier mass is only rough, and the interpolation's noise can make it far too light.", "Coordinates of k are in the reciprocal axes of the conventional cell.", "The remaining notes are on the crystal's structure and ground state.", "With spin–orbit coupling a gap in r²SCAN is usually too narrow, so it needn't be nearer the real one than the gap without."], "caution": "Some of these results are doubtful; see the notes after them.", "structure": {"cell": {"a": 9.204, "b": 8.69, "c": 9.565, "beta": 103.48}, "sites": [["K", "4e", 0.1396, 0.1025, 0.2982], ["Bi", "4e", 0.3497, 0.5911, 0.2994], ["N", "4e", 0.1746, 0.6997, 0.5415], ["Cl", "4e", 0.1418, 0.0778, 0.641], ["Cl", "4e", 0.3646, 0.1411, 0.9782], ["Cl", "4e", 0.4596, 0.5469, 0.814], ["O", "4e", 0.1151, 0.6244, 0.4322], ["O", "4e", 0.1217, 0.7987, 0.1503], ["O", "4e", 0.2927, 0.7254, 0.0421]], "relaxed_in": "r²SCAN", "starting_structure": "a calculated one from the Materials Project"}, "values": {"electron_mass_mₑ": 7.3, "electron_masses_by_direction_mₑ": {"at 17° from c": 5.7, "along b": 7.8, "at 17° from the normal to the bc plane": 9.4}, "electron_density_of_states_mass_mₑ": 5.9, "effective_density_of_conduction_states_at_300_K_per_cm3": 3.6e+20, "conduction_bottom_at": "zone-boundary point k = (0.5, 0, 0)", "distance_to_the_next_conduction_band_eV": 0.0, "hole_mass_mₑ": 3.8, "hole_masses_by_direction_mₑ": {"at 2° from c": 1.3, "along b": 46, "at 2° from the normal to the bc plane": "over 50"}, "hole_density_of_states_mass_mₑ": 9.4, "effective_density_of_valence_states_at_300_K_per_cm3": 7.2e+20, "valence_top_at": "Γ", "distance_to_the_next_valence_band_eV": 0.0}, "ground_state": {"method": "r²SCAN", "program": "dft", "energy_above_hull_meV_per_atom": 0, "magnetic_order": "none"}, "notes_on_the_results": {"notes": ["Holes, whose edge lies at Γ: 1.34 mₑ at 2° from c, 45.8 along b and 52 at 2° from the normal to the bc plane, with a harmonic mean of 3.82. Their density-of-states mass, with all bands and valleys, is 9.36 mₑ. At the edge's own wavevector, the next band lies 0.04 eV lower. Among the states within 0.1 eV of the edge, that vertical distance falls to zero.", "HSE06 puts the valence top at zone-boundary point k = (0.5, 0, 0), so the holes' masses may differ from these.", "With spin–orbit coupling the valence top is at a point near k = (0, 0.25, 0), so the holes' masses may differ from these.", "The remaining notes are on the crystal's structure and ground state.", "The crystal's relaxation moved far from the starting structure.", "The ground state's band edges weren't searched for again with spin–orbit coupling, so its gap with that may be too wide.", "Without spin–orbit coupling, a wide gap in r²SCAN of an oxide of Bi is typically within about 10% of the measured edge of absorption."], "on_the_method": {"known_error": "We have no test on bands as narrow as its electrons' and holes', whose masses depend strongly on the functional, and whose real carriers often hop as small polarons."}}, "run_times": {"this_property": ["r²SCAN single point with band energies, 6 runs (36 atoms, 18 k-points): from 9 s (bands at 1 k-point) to 86 s (bands at 320 k-points) on 16 vCPUs (AMD EPYC), summing to 4.7 min.", "BoltzTraP2, band interpolation and Boltzmann transport (36 atoms, 16 bands, 443 irreducible k-points): 5 s on 4 vCPUs (AMD EPYC).", "Together these used 75 vCPU-minutes."]}}